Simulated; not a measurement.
{"formula": "Fe6NiGa2", "space_group": "Immm", "property": "magnetic ground state among collinear orders", "method": {"name": "r²SCAN", "program": "dft", "known_error": "On metals of V to Ni other than oxides and halides in our tests, it told rightly whether a magnet has a net moment or is an antiferromagnet in 82 of 96, made strong magnets' net moments 14% too large on average, and gave moments to 13 of 22 that have no magnetic order. Its competing phases and elements may have used any of our builds. Put on one zero, their energies agreed within 0.13 meV per atom in nine of ten, but about one magnetic run in fifty ended in another state."}, "notes": ["The moments are spins alone, and a site's is that within a sphere whose radius is about 0.4 of its atom's shortest bond.", "A label such as Fe1 counts that element's sites, in the structure's order.", "Moments that are too large can reverse the polarisation's sign, as they do in iron.", "r²SCAN puts the magnetic metals Cr, Fe and Co too low in energy beside many of their compounds, so one that has been made can seem unstable, most of all where that element is among its competing phases.", "In our tests r²SCAN made most magnetic metals' net moments too large, a few by over half. A weak moment can be several times too large, and even a large one may not be real."], "caution": "Some of these results are doubtful; see the notes after them.", "values": {"magnetic_order": "ferromagnetic", "kind_of_order_is_decided_in_this_method": true, "net_moment_μB_per_formula_unit": 16.5, "magnetisation_T": 1.76, "site_moments_μB": {"Fe1": 2.61, "Fe2": 2.8, "Ni": 0.91, "Ga": -0.1}, "spin_polarisation_at_fermi_level_percent": -47, "list_of_orders": [{"order": "parallel spins", "energy_meV_per_magnetic_atom": 0}, {"order": "spins opposed in none of the Fe1–Fe2 pairs at 2.43 Å, none of the Fe2–Fe2 pairs at 2.54 Å and all of the Fe1–Fe1 pairs at 2.74 Å", "energy_meV_per_magnetic_atom": 53}, {"order": "spins opposed in none of the Fe1–Fe2 pairs at 2.43 Å, half of the Fe2–Fe2 pairs at 2.54 Å and none of the Fe1–Fe1 pairs at 2.74 Å", "energy_meV_per_magnetic_atom": 99}, {"order": "spins opposed in all of the Fe1–Fe2 pairs at 2.43 Å, none of the Fe2–Fe2 pairs at 2.54 Å and none of the Fe1–Fe1 pairs at 2.74 Å", "energy_meV_per_magnetic_atom": 288}]}, "structure": {"cell": {"a": 2.865, "b": 8.264, "c": 9.229}, "sites": [["Fe", "4g", 0, 0.3342, 0], ["Fe", "8l", 0, 0.325, 0.342], ["Ni", "2a", 0, 0, 0], ["Ga", "4i", 0, 0, 0.3239]], "relaxed_in": "r²SCAN", "starting_structure": "a calculated one from the Alexandria database"}, "ground_state": {"method": "r²SCAN", "program": "dft", "energy_above_hull_meV_per_atom": 94}, "notes_on_the_results": {"notes": ["By their coarse meshes of k-points, the list's energies can be several meV off.", "The polarisation is averaged over about 0.1 eV, and is negative since it favours the minority spin.", "This is the lowest state found from 21 collinear starts. The list's distances and energies, per Fe or Ni atom, are from rougher runs with fewer k-points, on the structure relaxed from parallel spins. With the two compared states relaxed and with the full k-points, the best other state lies 48 meV per Fe or Ni atom higher. The list leaves out further states, from +114 up."]}}